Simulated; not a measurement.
{"formula": "Te2SeO7", "space_group": "Pmn2_1", "property": "point defect", "of": {"defect": "interstitial Cu"}, "method": {"name": "r²SCAN+rVV10 supercell at one k-point, searched from several starting structures in PBEsol, relaxed in VASP, given its energies by single points in our DFT code, corrected for its size, and set against HSE06's band edges", "program": "VASP 6.6.1 for the supercells' structures, with our DFT code for their energies, our DFT code for the band edges and the permittivity, and pydefect 0.10.1 for the correction", "known_error": "Twenty-nine levels of Ti to Cu, nearly all in tetrahedral semiconductors, were 0.2 eV from measured ones on average, but both in gaps of over 3.5 eV were 0.8 too high; formation energies were 0.5 eV off for Schottky and Frenkel pairs, nearly all in halides, and a like calculation of neutral oxygen vacancies was 0.8 eV off. All those tests but the oxygen vacancies' had VASP's energies for the supercells, and not our DFT code's. The cells weren't relaxed again in our DFT code, which would usually change the energies only slightly."}, "notes": ["Charges from +3 to −3 were calculated, in a supercell of 80 atoms whose images lie 11.3 Å apart. There, at one mean-value k-point, away from Γ, VASP relaxed 16 defect structures with PBEsol, and then, with r²SCAN+rVV10, the best at each charge that the defect held. A relaxation stops, often at its first step in the second functional, once it is predicted to gain under 4 meV more in the first or 8 meV in the second, and that gain is counted. One that runs out of steps may have up to 50 meV left. The size correction (after Kumagai and Oba) uses a static permittivity of 12.2 to 15.3 by axis.", "A charge more negative than −1 would be unusual for this defect, and isn't counted. Its last electrons may be trapped on the host's atoms beside it. Whether a charge more negative than −1 is stable isn't known, since that turns on an energy that this method can't give.", "The remaining notes are on the crystal's structure and ground state.", "The gap in r²SCAN+rVV10 is typically 20 to 30% too narrow, by our tests."], "caution": "Some of these results are doubtful; see the notes after them.", "values": {"host_band_gap_eV": 4.55, "stable_charges": [3, 2, 0, -1], "further_charges_may_be_stable": true, "transition_levels": [{"charges": "+3/+2", "above_valence_band_eV": 0.02, "below_conduction_band_eV": 4.53}, {"charges": "+2/0", "above_valence_band_eV": 1.64, "below_conduction_band_eV": 2.91}, {"charges": "0/-1", "above_valence_band_eV": 1.99, "below_conduction_band_eV": 2.56}], "formation_energy_with_fermi_level_at_valence_band_top_eV": {"+3": -1.97, "+2": -1.94, "+1": -0.26, "0": 1.33, "-1": 3.32}, "formation_energy_with_fermi_level_in_mid_gap_eV": null, "growth_for_these_energies": {"chemical_potentials_from_elements_at_0_K_eV": {"Cu": -1.26}, "in_equilibrium_with": ["the phases into which the crystal would decompose, in its place", "solid TeO₃ from the Materials Project", "solid TeSeO₄ from the Materials Project", "solid Te₄O₉ from the Materials Project", "solid CuSe₂O₅ from the Materials Project"]}, "unpaired_electrons": {"+3": 0, "+2": 1, "0": 1, "-1": 0}}, "structure": {"cell": {"a": 8.577, "b": 7.371, "c": 4.768}, "sites": [["Te", "4b", 0.2062, 0.1709, 0], ["Se", "2a", 0, 0.4595, 0.4315], ["O", "2a", 0, 0.103, 0.1293], ["O", "2a", 0, 0.3027, 0.6792], ["O", "2a", 0, 0.6649, 0.5561], ["O", "4b", 0.1588, 0.431, 0.2363], ["O", "4b", 0.2147, 0.9165, 0.8469]], "relaxed_in": "r²SCAN+rVV10", "starting_structure": "a calculated one from the Open Quantum Materials Database"}, "ground_state": {"method": "r²SCAN+rVV10", "program": "our DFT code", "energy_above_hull_meV_per_atom": 37, "magnetic_order": "none"}, "notes_on_the_results": {"notes": ["Aligned by the mean electrostatic potential, HSE06's valence-band top lies 0.55 eV below r²SCAN+rVV10's, and its conduction-band bottom 0.40 eV above r²SCAN+rVV10's, whose gap is 3.60 eV with the supercell's settings. These values leave out spin–orbit coupling, which narrows the ground state's gap by 0.04 eV. Unless it is said below, a deep level stays put while those edges move, so its depth changes by that edge's shift.", "The formation energies and levels are from single points in our DFT code with r²SCAN+rVV10, at the same k-point, on the structures that VASP relaxed: the perfect cell's and the defect's at charges of +3, +2, +1, 0, −1, −2 and −3. The elements' energies are our DFT code's too, as the chemical potentials are. The structures, the spins, the orbitals that decide which states count and the relaxation that follows a capture are VASP's. So are r²SCAN's own gap and band edges above, and the energy by which the perfect crystal traps a carrier, which therefore compares only roughly with the energies here.", "The level (+2/0) takes more than one electron at once, but there the charge +1 lies 0.05 eV higher, so near that a negative U isn't shown.", "At a charge of 0, with one unpaired electron and 70% of the atoms' spin on one Cu, it has 4 O at 1.86 to 2.09 Å, and one O atom has moved 1.3 Å towards it. At a charge of +2, with one unpaired electron and 66% of the atoms' spin on one Cu, it has 4 O at 1.90 to 1.96 Å. At a charge of +3, it has 4 O at 1.83 to 1.86 Å. At a charge of −1, it has 4 O at 1.91 to 2.17 Å, and one O atom has moved 1.1 Å towards it. At a charge of −2, with one unpaired electron and 64% of the atoms' spin on one Cu, it has 4 O at 1.86 to 2.08 Å, and 2 O atoms have moved 1.1 to 1.3 Å off their sites.", "At a charge of +1 it or the atoms near it can rearrange, but the best such structure that was found misses being stable by 0.05 eV where it comes nearest: it has 5 O at 2.05 to 2.35 Å, and one O atom has moved 0.7 Å towards it.", "By these energies the crystal can't form from O₂ at 1000 K and 1 bar (−1.10 eV for O), so, of the growths that its competing phases allow, the one that needs the least of that gas is taken, whether or not it is the best. These energies put the crystal 37 meV per atom above its competing phases of other formulas, so it is taken as level with them, which narrows the chemical potentials' range or fixes them. From its element at 0 K, whatever else that would form, it costs 1.26 eV less.", "The following capture's numbers are only for information, and aren't settled, since the energy of one of its two charges isn't. At a charge of −1 the defect can capture an electron from the conduction-band bottom, which frees 2.31 eV. Its luminescence isn't settled, since with the atoms held the charge of −2 didn't stay on the defect, so these numbers are only for information. The atoms then move, by 9.1 amu^½ Å in mass-weighted distance, and give 2.43 eV to phonons, which is more than that, so it gives off no light. Of that relaxation, 0.30 eV is the correction for the cell's size, mostly for the ions' polarisation beyond it. The motion and its forces are only those within the cell. By the forces that set off that motion, the phonons' mean energy is 15 meV, and so the Huang–Rhys factor is 158. The two states' parabolas cross 0.00 eV up, which is the classical barrier to capture without light. Any error in HSE06's gap passes into these energies.", "Where Cu has a partly filled d or f shell, its levels are less sure, since r²SCAN misplaces such a shell. That near the valence-band top, and at so high a charge, (+3/+2) may not lie in the gap at all, given the error of the correction for the cell's size.", "These numbers aren't settled, and are only for information. With the Fermi level at the valence-band top, the formation energy came out at 5.56 eV at a charge of −2 and 8.39 eV at −3. Counted from the valence-band top, the runs put the level (−1/−2) at 2.24 eV and the level (−2/−3) at 2.84 eV. In mid-gap the formation energy came out at 1.01 eV.", "With the Fermi level less than 0.97 eV above the valence-band top, or less than 1.23 eV below the conduction-band bottom, its energy is below zero, so it would form until it had pushed the Fermi level back.", "The level (+3/+2) lies inside r²SCAN's own valence band, and would leave the gap if it moved with that edge to HSE06's. By this method, the last hole at a charge of +3 is bound hardly more deeply, if at all, than one that traps itself in the perfect crystal, which gains 0.43 eV with its self-interaction avoided. So it may belong or pass to the host, and that charge may not be stable. Each charge's spin was chosen at a k-point that splits degenerate levels, and in PBEsol unless another came close there, so a higher one may be the true one. Only its likeliest places were calculated, so a lower one may have been missed. Only the nearest neighbours are listed, so longer bonds may be left out. HSE06 often makes so wide a gap too narrow, by a few tenths of an eV or, in the widest, by over 2 eV, so levels may lie further from one edge or both than is given, and one just inside the true gap may be missed. The edges' error also passes into the formation energies of charged states, and of those with a shallow or localised carrier."]}, "run_times": {"this_property": ["Our DFT code, r²SCAN single point, 2 runs (20 atoms): 11 s (45 k-points) and 34 s (144 k-points) on 4 vCPUs (Intel Xeon).", "Our DFT code, r²SCAN single point with band energies, 2 runs (20 atoms, 45 k-points): 14 s (bands at 47 k-points) and 17 s (bands at 64 k-points) on 16 vCPUs (AMD EPYC).", "Our DFT code, r²SCAN single point with band energies, 2 runs (20 atoms): 16 s (72 k-points, bands at 4 k-points) and 23 s (45 k-points, bands at 10 k-points) on 4 vCPUs (AMD EPYC).", "Our DFT code, HSE06 single point with band energies (20 atoms, 24 k-points, bands at 4 k-points): 1.8 min on 16 vCPUs (AMD EPYC).", "Our DFT code, r²SCAN DFPT Γ-point phonons, permittivity and Born charges with their ground state (20 atoms, 45 k-points, further k-points of its own for the field's response): 56 s on 16 vCPUs (AMD EPYC).", "pydefect, finite-size charge corrections, 22 runs: 2 to 3 s each on 4 vCPUs, summing to 50 s.", "Our DFT code, r²SCAN+rVV10 single point, 8 runs (1 k-point): from 30 s (81 atoms, charged cell) to 88 s (81 atoms, spin-polarised) on 4 vCPUs (Intel Xeon), summing to 7.5 min.", "Our DFT code, r²SCAN+rVV10 single point with band energies (20 atoms, 72 k-points, bands at 4 k-points): 45 s on 4 vCPUs (Intel Xeon).", "Its runs, timed or not, include those on the perfect crystal, and any on an element, but not those behind its hull of competing phases."]}}